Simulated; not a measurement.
{"formula": "Sr3Pt7In2", "space_group": "R-3m", "property": "optical response and colour of a metal", "method": {"name": "r²SCAN", "program": "dft", "known_error": "In our tests on 21 metals, its reflectance near 633 nm missed the measured one by 4 percentage points in the median, but by 19 to 28 in copper, TiN and AuAl₂, and in an earlier test by 38 in VN."}, "notes": ["The spectrum is that of independent particles, without local fields or spin–orbit coupling. The free electrons' damping isn't calculated, but taken as 0.1 eV. The transitions between bands are smeared by 0.1 eV, and their lifetimes, which would smooth peaks and dips, are left out.", "A reflectance is a flat surface's at normal incidence, and the colour is that of its mirror reflection in daylight. They and ε are means over polarisations. The film is free-standing and has that mean ε, and the sunlight is AM1.5G. The sphere is far smaller than the wavelength, and a value for a range is a mean over photon energy.", "The lowest plasmon is taken as the first energy at which ε₁ rises through zero with an ε₂ under 2, or under 5 if that zero is sharp. The strongest peak of energy loss can lie far higher. Over 8 eV ε₁ often grazes zero, so the plasmon can be many eV wide, and another zero could have counted. Its energy hasn't been tested against measurement."], "values": {"unscreened_plasma_energy_of_free_electrons_eV": 3.3, "least_unscreened_plasma_energy_over_polarisations_eV": 2.92, "polarisation_of_plasmon_and_onset": "along c", "lowest_plasmon_eV": 11.46, "interband_onset_eV": null, "reflectance_percent": {"450 nm": 55, "550 nm": 60, "633 nm": 60, "650 nm": 61}, "permittivity_at_633_nm": {"ε1": -5.5, "ε2": 18}, "interband_ε2": {"0.5 eV": 61, "0.75 eV": 55, "1 eV": 51, "1.25 eV": 35, "1.5 eV": 22, "2 eV": 18, "3 eV": 9.0, "5 eV": 5.3}, "plasmonic_quality_−ε1/ε2_at_633_nm": 0.3, "colour_CIELAB": {"L*": 82, "a*": -2, "b*": 4, "C*": 4}, "sunlight_absorbed_by_an_opaque_piece_percent": 38, "daylight_through_a_10_nm_film_percent": 25, "width_of_hyperbolic_range_eV": 0.0, "absorption_of_a_small_sphere_in_water_um2_per_um3": {"400 to 700 nm": 20, "700 to 1350 nm": 4.8}, "mean_interband_ε2_from_800_to_2500_nm": 44}, "structure": {"cell": {"a": 5.696, "c": 26.182}, "sites": [["Sr", "3a", 0, 0, 0], ["Sr", "6c", 0, 0, 0.1405], ["Pt", "3b", 0, 0, 0.5], ["Pt", "18h", 0.1668, 0.8332, 0.2506], ["In", "6c", 0, 0, 0.3331]], "relaxed_in": "r²SCAN", "starting_structure": "a calculated one from the Alexandria database"}, "ground_state": {"method": "r²SCAN", "program": "dft", "energy_above_hull_meV_per_atom": 37, "magnetic_order": "none"}, "notes_on_the_results": {"notes": ["The free electrons' plasma energy is 3.30 eV (2.9 across c and 4.0 along c). The plasmon is given for light polarised along c, where the crystal conducts best. That polarisation's ε₁ first rises through zero at 4.60 eV, but with an ε₂ of 4.4 that is too damped to count as a plasmon. With such a loss a zero counts only if its width is under a fifth of its energy, and this one's width is 2.31 eV. The lowest zero that is sharp, or has little loss, is the plasmon at 11.46 eV.", "Up to 8 eV, the mean ε₂ of the transitions between bands has a local peak of 5.9 at 5.3 eV. For light polarised along c, the ε₂ of the transitions between bands is already over 1 at 0.3 eV, the lowest energy that is looked at, so no onset is given. A clear window, in which it stays under 1 just above the plasmon, is looked for only where the plasmon lies under 5 eV.", "At 633 nm, by axis, ε is 0.02 + 20i across c and −17 + 15i along c. Depending on the polarisation, it reflects 54% across c and 74% along c, a contrast of 21 points by the unrounded values.", "The absorption of a small sphere of it in water has no strong, clear peak between 0.5 and 5 eV, but rises to 57 μm² per μm³ by 5 eV. The sphere's plasmon needs ε₁ near −3.5 and a small ε₂.", "From 6.40 eV to 7.46 eV, ε₁ is negative for one polarisation and positive for another, and that is the widest of several such stretches. But to count as hyperbolic it has to be larger in size than ε₂ in both, and no such range is 0.05 eV wide. Within that stretch it comes nearest at 6.62 eV, where ε is 0.67 + 4.3i across c and −0.58 + 3.8i along c."]}, "run_times": {"this_property": ["r²SCAN single point with independent-particle optics (12 atoms, 256 k-points, 214 bands, k·p interpolation between the k-points): 2.7 min on 4 vCPUs (AMD EPYC)."]}}